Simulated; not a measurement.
{"formula": "YBO3", "space_group": "Cmcm", "property": "electric field gradients and quadrupole couplings", "method": {"name": "r²SCAN", "program": "dft", "known_error": "In our tests on 74 crystals, 83 quadrupole couplings of various elements lay typically 10% from the measured ones, and within 25% four times in five, though small ones can be far off."}, "notes": ["The gradients are for atoms at rest. Vzz is the tensor's principal value of largest size. A coupling is the size of eQVzz/h, for the isotope's tabulated quadrupole moment Q (Stone, IAEA, INDC(NDS)-0833, 2021). A site's number counts its element's sites in the structure's order.", "The remaining notes are on the crystal's structure and ground state.", "A crystal with this formula and space group has been made, but this one began from another, predicted structure, and needn't have the same arrangement of atoms.", "The gap in r²SCAN is typically 20 to 30% too narrow, by our tests."], "caution": "Some of these results are doubtful; see the notes after them.", "structure": {"cell": {"a": 3.564, "b": 8.359, "c": 8.218}, "sites": [["Y", "4a", 0, 0, 0], ["B", "4c", 0, 0.2808, 0.25], ["O", "4c", 0, 0.1178, 0.25], ["O", "8f", 0, 0.3621, 0.1034]], "relaxed_in": "r²SCAN", "starting_structure": "a calculated one from the Materials Project"}, "values": {"sites": {"Y": {"Vzz_1e21_V_per_m2": 10.2, "asymmetry": 0.07}, "B": {"Vzz_1e21_V_per_m2": 2.71, "asymmetry": 0.11, "Vzz_axis": "along a", "isotope": "11B", "quadrupole_coupling_size_MHz": 2.66, "highest_NQR_line_MHz": 1.33}, "O1": {"Vzz_1e21_V_per_m2": 4.81, "asymmetry": 0.99, "isotope": "17O", "quadrupole_coupling_size_MHz": 2.98, "highest_NQR_line_MHz": 0.789}, "O2": {"Vzz_1e21_V_per_m2": -6.65, "asymmetry": 0.7, "isotope": "17O", "quadrupole_coupling_size_MHz": 4.12, "highest_NQR_line_MHz": 1.14}}}, "ground_state": {"method": "r²SCAN", "program": "dft", "energy_above_hull_meV_per_atom": 64, "magnetic_order": "none"}, "notes_on_the_results": {"notes": ["By Löwdin's projections, B's p orbital along the axis of Vzz holds 0.54 electrons, and the two across it 0.64 each on average. These counts move charge from anions to cations, so they compare only between sites with like neighbours, and to about 0.03 electron. In our tests an imbalance of under 0.2 electron followed the gradient poorly.", "Where the asymmetry is near 1, Vzz's sign and axis say little.", "The remaining notes are on the crystal's structure and ground state.", "The crystal lies 64 meV per atom above another structure of this formula, one from the Materials Project in space group Cmcm too but with its atoms arranged differently."]}, "run_times": {"this_property": ["r²SCAN single point with electric field gradients (10 atoms, 384 k-points): 12 s on 4 vCPUs (Intel Xeon).", "r²SCAN single point (10 atoms, 384 k-points): 15 s on 4 vCPUs (Intel Xeon).", "Together these used 1.8 vCPU-minutes."]}}